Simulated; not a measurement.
{"formula": "CaAgSn3", "space_group": "Cm", "property": "orbital make-up of the electronic states", "method": {"name": "r²SCAN, with Löwdin's projections of the states", "program": "our DFT code", "known_error": "In our tests on 61 crystals, our DFT code and VASP agreed within 0.05 eV on a centre and 1 point on a share nine times in ten, but another choice of orbitals often changes a share by 10 to 60% of itself, and typically moves a centre by 0.1 eV, or by 0.3 for an early metal's d and 0.7 for a metal's p."}, "notes": ["Our DFT code projects the states on free atoms' orbitals, made orthogonal by Löwdin's method, and our own script averages over energy, so counts and shares are approximate.", "A shell's centre is the mean energy of the middle 80% of its filled states, over all its element's atoms, and its marks are the means around their 10% and 90% points. Its count includes its share of the bonds, so a formally empty shell has one too.", "Energies are from the Fermi level, and states are counted down to −12 eV, or −17 for Sn 5s and Sn 5p. A shell may have gaps between its marks, so its centre is a mean and needn't be a level. Weight in a distant band can pull a mark far out, and the centre too.", "Densities of states are of both spins, and are converged to about 5%, except beside narrow peaks and in dips. Those at the Fermi level are averaged over about 0.1 eV, so beside a steep edge they take in its tail.", "The rest of the states lies in shells that aren't named, such as most elements' outer s, or in no orbital, as between the atoms. Most metals' empty p shells aren't projected on, so their neighbours' counts and shares take in part of that weight.", "The empty d shell of Ca is projected on for the shares, and not for the counts.", "The d shell of Ca is wide enough to take in part of the neighbours' states, so its weight at the Fermi level can be too high.", "These states are calculated without spin–orbit coupling, which would split Sn 5p.", "The remaining notes are on the crystal's structure and ground state.", "r²SCAN puts grey tin, the reference for Sn, about 0.1 eV per atom too far below white tin, the metal (against the real difference in Mehl et al., arXiv:2010.07168). So a metal's formation energy can be about 0.1 eV too high for each Sn atom, as our fit to measured intermetallics also finds, with a wide scatter. That changes its energy above the hull only where elemental Sn is a competing phase."], "values": {"filled_shells": {"Ag 4d": {"electrons_per_atom": 9.8, "centre_eV": -5.48, "lower_mark_eV": -6.2, "upper_mark_eV": -4.6}, "Sn 5s": {"electrons_per_atom": 1.6, "centre_eV": -7.3, "lower_mark_eV": -10.2, "upper_mark_eV": -2.4}, "Sn 5p": {"electrons_per_atom": 2.9, "centre_eV": -3.02, "lower_mark_eV": -7.3, "upper_mark_eV": -0.8}}, "states_at_the_fermi_level_per_eV_per_atom": 0.27, "mean_states_per_eV_per_atom_in_ranges_from_the_fermi_level": {"−1.5 to 0 eV": 0.36, "−0.3 to 0 eV": 0.28, "0 to 0.3 eV": 0.28, "0 to 1.5 eV": 0.49}, "shares_at_the_fermi_level_percent": {"Sn 5p": 65, "Ca 3d": 14, "Sn 5s": 9, "Ag 4d": 3, "the rest": 9}, "states_at_the_fermi_level_per_eV_per_atom_of_its_element": {"Ca 3d": 0.19, "Ag 4d": 0.041, "Sn 5s": 0.042, "Sn 5p": 0.29}}, "structure": {"cell": {"a": 12.507, "b": 4.362, "c": 5.472, "beta": 113.58}, "sites": [["Ca", "2a", 0, 0, 0], ["Ag", "2a", 0.3692, 0, 0.2541], ["Sn", "2a", 0.2714, 0, 0.6653], ["Sn", "2a", 0.6008, 0, 0.5434], ["Sn", "2a", 0.7243, 0, 0.1395]], "relaxed_in": "r²SCAN", "starting_structure": "a calculated one from the Alexandria database"}, "ground_state": {"method": "r²SCAN", "program": "our DFT code", "energy_above_hull_meV_per_atom": 123, "magnetic_order": "none"}, "notes_on_the_results": {"notes": ["Within 1.5 eV of the Fermi level the density of states, per eV and atom and averaged over about 0.1 eV, is highest (0.74) at +1.10 eV. Within 1.5 eV of the Fermi level it is lowest (0.25) at +0.05 eV."]}, "run_times": {"this_property": ["Our DFT code, r²SCAN single point with density of states, 2 runs (5 atoms, 567 k-points, 3,328-point k-mesh for the density of states): 85 s to 1.9 min each on 16 vCPUs (Intel Xeon).", "Of these, the runs added for the analysis of the shells (methods run: r²SCAN) used 23 vCPU-minutes.", "Of these, the runs added for the analysis of the Fermi level (methods run: r²SCAN) used 31 vCPU-minutes.", "A calculation may also rest on runs that weren't added for it."]}}